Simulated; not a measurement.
{"formula": "Ag2Ta4O11", "space_group": "R-3c", "property": "vacancy", "of": {"defect": "Ta vacancy", "site": ["Ta", "6b", 0, 0, 0], "ends_as": "Ag on Ta's site beside a vacancy of Ag", "charge": 0}, "method": {"name": "r²SCAN supercell, relaxed in a fixed cell", "program": "dft", "known_error": "In 25 pure metals the vacancy's energy was 0.3 eV from the measured one on average and up to 1.1 eV off, and five vacancies other than O's in compounds with a gap were 0.2 to 1.1 eV too low; no alloy or metallic compound was checked, and of magnetic compounds only two oxides, whose O vacancies were 0.3 and 0.9 eV too high."}, "notes": ["Those differ slightly, which adds to the error of any difference between the runs, and can by itself fail a check.", "It is in a supercell of 102 atoms that repeats every 10.8 Å.", "In the compound the chemical potential of Ta is at most its element's, and wherever it is lower, the vacancy costs less by as much.", "Only the neutral defect was calculated, though in a crystal with a gap a charged one may cost less.", "An element's sites are numbered in the order in which the structure lists them.", "The values leave out spin–orbit coupling.", "The remaining notes are on the crystal's structure and ground state.", "r²SCAN puts Cu's and Ag's filled d levels too high, so such a compound's gap is typically 0.8 to 1.5 eV too narrow, and can close."], "caution": "Some of these results are doubtful; see the notes after them.", "structure": {"cell": {"a": 6.213, "c": 36.957}, "sites": [["Ag", "12c", 0, 0, 0.1707], ["Ta", "6b", 0, 0, 0], ["Ta", "18e", 0.3635, 0, 0.25], ["O", "12c", 0, 0, 0.0932], ["O", "18e", 0.752, 0, 0.25], ["O", "36f", 0.0347, 0.2768, 0.531]], "relaxed_in": "r²SCAN", "starting_structure": "a calculated one from the Materials Project"}, "values": {"formation_energy_with_its_atom_put_in_its_element_eV": 14.08, "the_same_with_no_atom_moved_eV": 19.5, "element_as": "bcc Ta (space group Im-3m)", "change_of_net_moment_muB": 1.0}, "ground_state": {"method": "r²SCAN", "program": "dft", "energy_above_hull_meV_per_atom": 0, "magnetic_order": "none"}, "notes_on_the_results": {"notes": ["Of the sites that DFT relaxed, the cheapest is Ta1.", "Relaxing moves the nearest atoms: 6 O by between 0.03 Å inwards and 0.14 Å outwards. One Ag atom moves into the empty site and leaves its own, so the defect is an antisite beside a vacancy of Ag. The distances that shorten by 0.4 Å or more, to under 3.6 Å, are 1 Ag–O from 2.55 to 2.03 Å, 1 Ag–O from 2.67 to 2.03 Å, 1 Ag–O from 4.30 to 2.04 Å, 1 Ag–O from 3.89 to 2.05 Å, 2 Ag–O from 5.18 to 2.07 Å, 1 Ag–Ag from 7.18 to 3.41 Å and 4 more, which may include new bonds.", "The crystal's gap in r²SCAN is 2.89 eV, and the vacancy leaves 4.0 empty states in it, about 0.7 eV above the valence band, and 1.0 empty states about 0.2 eV above the valence band.", "Many real oxides, nitrides and halides trap a hole on one or two anions beside a cation's vacancy, and a functional without exact exchange tends to spread it. So such a vacancy's empty levels may lie much deeper in the gap, and nothing here shows that it is a shallow acceptor.", "A learned potential (PET-OMat) gave DFT its first guesses. It also pushed the atoms around this vacancy to look for other minima, and the lowest that it reached in that way led DFT to a higher form. 15 further starting structures for DFT had a new bond or two between the vacancy's anions, or one anion moved into the empty site. Those gave no clearly lower form. The potential also relaxed nearby atoms of other elements into the empty site. Only its lowest result was a further starting structure for DFT, with one Ag moved in from 3.6 Å away. That led to the lowest form. No run began with a new bond between the anions around the site that the Ag left, which might lower the form with the moved Ag. A form with the site still empty could persist behind a barrier, which wasn't calculated. Such a starting structure might lower another site too. Such a search can miss a still lower form. Also relaxed: Ta1 from a starting structure with bonded anions, 0.61 eV higher (its largest move is O's 1.64 Å, its shortest new contact is O–O at 1.24 Å and its highest filled level lies about 0.4 eV above the valence band); Ta2 from a starting structure with an anion in the empty site, 0.78 eV higher (its largest move is O's 2.33 Å and its shortest new contact is O–O at 1.33 Å); Ta2 from a starting structure with bonded anions, 0.84 eV higher (its largest move is Ag's 2.42 Å, its shortest new contact is O–O at 1.33 Å and its highest filled level lies about 0.4 eV above the valence band); Ta1 from a starting structure with an anion in the empty site, 0.98 eV higher; Ta2 from a starting structure with bonded anions, 1.03 eV higher; Ta1 from its first guess, 1.13 eV higher; Ta1 from a pushed guess, 1.15 eV higher; Ta1 from a starting structure with bonded anions, 1.20 eV higher; Ta2 from a starting structure with an anion in the empty site, 1.41 eV higher; Ta2 from a starting structure with an anion in the empty site, 1.61 eV higher; Ta2 from its first guess, 1.65 eV higher; Ta2 from a starting structure with bonded anions, 1.83 eV higher; and 5 more. Part of that comparison is only on the relaxation's coarser k-points."]}, "run_times": {"this_property": ["The learned potential PET-OMat, relaxations of a supercell with a vacancy (101 atoms, 2 defect positions): 3.4 min on 16 vCPUs (AMD EPYC).", "r²SCAN relaxation in a fixed cell, 40 runs (101 atoms, 5 k-points): from 29 s (10 steps) to 5.5 min (spin-polarised, 24 steps) on 16 vCPUs, summing to 81 min.", "r²SCAN single point, 49 runs (101 atoms, spin-polarised): from 25 s (5 k-points) to 2.5 min (18 k-points) on 16 vCPUs (AMD EPYC), summing to 42 min.", "r²SCAN single point, 2 runs (34 atoms): 11 s (15 k-points) and 26 s (54 k-points) on 4 vCPUs (AMD EPYC).", "r²SCAN single point (101 atoms, 5 k-points, spin-polarised): 3.5 min on 16 vCPUs (AMD EPYC).", "r²SCAN relaxation in a fixed cell, 2 runs (5 k-points): 3.0 min (102 atoms, 6 steps) and 5.8 min (101 atoms, 9 steps) on 4 vCPUs (Intel Xeon).", "r²SCAN relaxation in a fixed cell (101 atoms, 5 k-points, spin-polarised, 10 steps): 2.0 min on 16 vCPUs (Intel Xeon).", "r²SCAN single point, 4 runs (101 atoms, 5 k-points, spin-polarised): 4.4 to 9.2 min each on 4 vCPUs (Intel Xeon), summing to 28 min.", "r²SCAN single point (101 atoms, 18 k-points, spin-polarised): 3.4 min on 16 vCPUs (Intel Xeon).", "Together these used 39 vCPU-hours.", "Its runs, timed or not, include those on the perfect crystal, but not any shared ones behind its element's energy.", "Besides those, the learned potential PET-OMat, relaxations with an atom of another element moved into the empty site: 12 min on 16 vCPUs (AMD EPYC), for 64 vacancies at once."]}}